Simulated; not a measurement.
{"formula": "Sr2SiS4", "space_group": "P2_1/m", "property": "dielectric response", "method": {"name": "r²SCAN perturbation theory, at 0 K", "program": "dft", "known_error": "In our tests against measurements, in r²SCAN, electronic permittivities of main-group and closed-shell compounds were typically 4% too high (65 crystals)."}, "notes": ["The indices and the reflectance, at normal incidence, hold well below the gap and above the vibrations, and the polarisability is by Clausius and Mossotti's relation. A single permittivity is a mean over directions, and the single index and the reflectance follow from the mean electronic permittivity. The principal indices are listed lowest first, and the birefringence is their spread.", "Tensors have x along a and y in the plane of a and b, and a Born tensor is that of the atom at its site's listed position, with a row for each direction of the field. An element's sites are numbered in the structure's order.", "The listed frequencies are harmonic, at Γ and transverse, with each degenerate set given once, and a negative one is imaginary. Stability away from Γ wasn't calculated.", "The remaining notes are on the crystal's structure and ground state.", "The gap in r²SCAN is typically 20 to 30% too narrow, by our tests."], "caution": "The crystal's structure or ground state is in some doubt; see the notes after the results.", "structure": {"cell": {"a": 6.605, "b": 6.658, "c": 8.256, "beta": 108.23}, "sites": [["Sr", "2e", 0.2163, 0.25, 0.0485], ["Sr", "2e", 0.2749, 0.25, 0.5706], ["Si", "2e", 0.7787, 0.25, 0.2031], ["S", "2e", 0.583, 0.25, 0.3647], ["S", "2e", 0.6129, 0.25, 0.938], ["S", "4f", 0.0103, 0.5016, 0.7373]], "relaxed_in": "r²SCAN", "starting_structure": "a calculated one from the Materials Project"}, "values": {"static_permittivity": null, "electronic_permittivity": 4.37, "ionic_permittivity": null, "refractive_index": 2.09, "principal_refractive_indices": [2.083, 2.092, 2.096], "birefringence": 0.013, "reflectance_below_the_gap": 0.125, "electronic_polarisability_Å3_per_formula_unit": 21.8, "static_permittivity_tensor": null, "electronic_permittivity_tensor": [[4.36, 0, -0.03], [0, 4.38, 0], [-0.03, 0, 4.37]], "born_charges_e": [{"site": "Sr1", "mean": 2.36, "tensor": [[2.66, 0, -0.24], [0, 2.35, 0], [-0.03, 0, 2.08]]}, {"site": "Sr2", "mean": 2.7, "tensor": [[2.45, 0, 0.11], [0, 2.52, 0], [-0.1, 0, 3.13]]}, {"site": "Si", "mean": 2.52, "tensor": [[2.6, 0, -0.07], [0, 2.32, 0], [-0.08, 0, 2.63]]}, {"site": "S1", "mean": -2.01, "tensor": [[-2.55, 0, 0.69], [0, -1.51, 0], [0.73, 0, -1.97]]}, {"site": "S2", "mean": -1.93, "tensor": [[-1.7, 0, -0.39], [0, -1.49, 0], [-0.47, 0, -2.59]]}, {"site": "S3", "mean": -1.82, "tensor": [[-1.73, -0.1, -0.05], [-0.1, -2.09, -0.09], [-0.03, -0.03, -1.64]]}], "infrared_active_frequencies_cm-1": [-31, 48, 89, 103, 135, 144, 156, 162, 169, 187, 224, 225, 270, 294, 407, 520, 524, 544], "permittivity_that_each_adds": null, "other_optical_frequencies_cm-1": [38, 76, 81, 94, 97, 98, 118, 121, 147, 155, 160, 169, 213, 216, 228, 279, 288, 407, 521, 523, 540], "highest_polar_longitudinal_frequency_cm-1": 573}, "ground_state": {"method": "r²SCAN", "program": "dft", "energy_above_hull_meV_per_atom": 0, "magnetic_order": "none"}, "notes_on_the_results": {"notes": ["The static permittivity is too unsure to count as a result. A vibration at Γ is imaginary, at 31i cm⁻¹, so in r²SCAN the crystal would distort, unless zero-point motion or heat holds it. The ions' response holds only at a minimum. Moving the atoms along the vibration at 31i cm⁻¹ would lower the space group to P2_1. From the electrons and the real vibrations alone, the static permittivity would be 6.39 along b, and from 9.20 to 10.3 in the plane of a and c, with a mean of 8.62.", "The lowest optical vibration's kinetic energy is 68% S and 28% Sr, and the highest one's 63% Si and 36% S.", "By site, the lowest vibration's kinetic energy is 35% S2, 22% S1, 16% Sr2, 12% Sr1 and 12% S3.", "The structure's symmetry forbids piezoelectricity.", "The remaining notes are on the crystal's structure and ground state.", "Learned potentials relaxed some other structures of this formula and put them higher, and DFT didn't calculate them, so one may still be lower."]}, "run_times": {"this_property": ["r²SCAN DFPT Γ-point phonons, permittivity and Born charges with their ground state (14 atoms, 24 k-points, 32-point k-mesh for the field's response in a reduced basis): 2.0 min on 16 vCPUs (AMD EPYC)."]}}